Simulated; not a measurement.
{"formula": "MnZr4S8", "space_group": "R-3m", "property": "Bader charges", "method": {"name": "r²SCAN, with Bader's analysis of the density", "program": "our DFT code", "known_error": "In our tests on over 100 crystals, our DFT code's and VASP's mean charges of an element differed by 0.01 e in the median, and by about 0.3 e at most, in perchlorates, where our DFT code's match a calculation with all the electrons."}, "notes": ["Sites are numbered by element in the order of the structure's list, and are given only where an element's atoms differ by 0.05 e or more.", "A Bader charge is not an oxidation state: in a salt it's usually smaller, and in an alloy it also counts how the atoms share the space.", "Our own script averages the atoms' charges, and gives any maximum of the density on a bond between two like atoms of a non-metal or metalloid to those atoms.", "Electrons between the atoms, as in an electride, count as an atom's unless the density has a maximum there.", "The remaining notes are on the crystal's structure and ground state.", "Without a U, r²SCAN can turn an insulating sulfide or selenide with moments into a metal, as r²SCAN did GaV₄S₈ in our tests, though most such metals had no gap in HSE06 either.", "r²SCAN can give a metal moments that are too large, or that the real one lacks, and can choose the wrong order."], "values": {"mean_charges_e": {"Mn": 1.28, "Zr": 2.07, "S": -1.2}, "charges_of_unlike_sites_e": {"Zr1": 2.02, "Zr2": 2.09, "S1": -1.13, "S2": -1.22}, "mean_basin_volumes_Å3": {"Mn": 11.5, "Zr": 12.7, "S": 27.1}}, "structure": {"cell": {"a": 7.28, "c": 18.226}, "sites": [["Mn", "3a", 0, 0, 0], ["Zr", "3b", 0, 0, 0.5], ["Zr", "9d", 0.5, 0, 0.5], ["S", "6c", 0, 0, 0.2467], ["S", "18h", 0.1663, 0.8337, 0.0833]], "relaxed_in": "r²SCAN", "starting_structure": "a calculated one from the Alexandria database"}, "ground_state": {"method": "r²SCAN", "program": "our DFT code", "energy_above_hull_meV_per_atom": 26, "magnetic_order": "antiferromagnetic"}, "run_times": {"this_property": ["Our DFT code, r²SCAN single point with Bader charges (26 atoms, 192 k-points, spin-polarised): 87 s on 16 vCPUs (Intel Xeon)."]}}